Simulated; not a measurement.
{"material": "amorphous SiO₂/largely crystalline HfO₂ with an oxide layer of 75% Ba and 25% Ga", "family": "dipole layers between amorphous silica and largely crystalline hafnia", "design": {"dopant": "Ba", "codopant": "Ga", "share": 25}, "added_cations_1e14_per_cm2": {"Ba": 5.44, "Ga": 1.81}, "method": "Learned potentials made this structure. NEP89 quenched the two films, and PET-MAD relaxed them, and then, with every mass set to 25 u, melted the middle of the stack at 5000 K, held it at 3200 K for 4.5 ps, cooled it to 1400 K in 9 ps and then to 100 K, and relaxed it. r²SCAN at 500 eV (PAW, Γ point, dipole correction) then relaxed it for up to 12 steps, towards 0.12 eV/Å. Atoms tagged 0 stayed where the potentials put them, and those tagged 2 moved as one body. The undoped stacks' and crystalline oxides' values were calculated beforehand in the DFT code, with the same PAW files. A threshold shift is the vacuum step of a blank, which is the same stack with a layer of HfO₂, less this stack's.", "check_against_measurements": "This method missed its check: for six elements, differences between mean shifts were 0.32 V off, where 0.25 was allowed and predicting no change gives 0.44. That supports a large change's direction, and not its size. The other quantities are unchecked. No measured shift was compared for Ba. No measured shift was compared for Ga.", "limits": "There is no silicon channel, gate metal or fixed charge, and the layer was put at the interface by hand. The potentials have no explicit long-range electrostatics. PET-MAD's energies favour large dipoles more than r²SCAN's do, so it probably exaggerates differences between layers. The slab's free faces can set its gap. The melt's height is fixed by an assumed volume for each oxide, which the added thickness mostly repeats.", "note": "This is one small glass. Its step scatters from glass to glass by 0.6 to 1.2 V, depending on the layer, so only the mean of many is a prediction. A state's shares are as the DFT code divides it among the atoms, and another division would give other shares.", "zero_of_the_shifts": "The blank only adds HfO₂ to HfO₂, which should shift nothing, yet its vacuum step lies 0.26 ± 0.05 V from that of the stack with no layer, for an unknown cause. So the zero of these shifts is unsure by about that much, and those from the blank were mostly more negative than the measured ones.", "threshold_shift_of_all_cells_V": {"mean": -0.986, "standard_error": 0.088, "cells": 128, "mean_from_the_stack_with_no_layer": -0.721}, "r2SCAN": {"vacuum_step_hafnia_less_silica_eV": -0.569, "slab_gap_eV": 3.928, "highest_filled_state_shares": {"O": 0.94, "Si": 0.0, "Hf": 0.04, "Ba": 0.02, "Ga": 0.0}, "lowest_empty_state_shares": {"O": 0.43, "Si": 0.0, "Hf": 0.46, "Ba": 0.01, "Ga": 0.09}, "threshold_shift_V": -0.228, "largest_force_left_eV_per_angstrom": 0.07, "dopants": {"Ba": {"effective_coordination_number": 4.99, "oxygen_bond_angstrom": 2.641, "share_of_its_oxygens_on_Si": 0.55, "share_of_its_oxygens_on_Hf": 0.5}, "Ga": {"effective_coordination_number": 3.95, "oxygen_bond_angstrom": 1.844, "share_of_its_oxygens_on_Si": 0.38, "share_of_its_oxygens_on_Hf": 0.62}}, "Si_O_Si_bridges": 44, "oxygens_on_one_Si": 9, "O_O_bonds": 0}, "structure_from_the_learned_potentials": {"cell_angstrom": [10.5, 10.5, 29.0], "elements": "O Si O O Si O O O Si O O O Si Si O O Si O O Si Si Si O O O O O O O Si Si O O Si O Si Si O Si O O O O O O O Si O O Si O Si O Si O Si O O O Si O O O Si O O Si Si O O O O O O Hf O O Hf O Hf O Hf O O Hf O O O O O O Hf O O Hf Hf O O Hf O Hf O O O O O O Hf Hf Hf O Hf O Hf Hf O Hf O O O O Hf O O O Hf Hf O O Hf O O O Hf O O Hf O O O Hf O O O Ba Ba Ba Ba Ba Ga O O O O O O O Ga O O Ba", "tags": "11101001111001111000000001101101110011010000100011111010011010010000101122212222121121212211212111112211211111222112112211221221122212111222122111111111111111111", "positions_angstrom": [[0.208, 5.927, 12.633], [9.601, 9.642, 11.925], [5.89, 6.043, 8.997], [5.727, 4.44, 7.137], [1.897, 8.568, 11.098], [9.86, 3.636, 5.738], [4.069, 10.345, 7.476], [7.381, 7.796, 10.106], [0.152, 2.026, 11.76], [7.145, 4.01, 9.655], [2.412, 7.211, 11.825], [3.89, 1.062, 5.134], [5.192, 7.603, 5.922], [5.869, 0.954, 10.771], [2.583, 4.744, 12.45], [3.174, 5.913, 9.034], [1.659, 6.496, 9.08], [2.062, 2.992, 5.486], [9.553, 6.292, 5.896], [6.739, 4.906, 8.295], [4.602, 10.347, 5.931], [10.162, 10.208, 6.364], [0.714, 2.523, 7.674], [4.682, 3.587, 5.05], [3.867, 2.398, 7.392], [8.675, 8.888, 12.967], [1.895, 1.527, 12.04], [0.279, 1.008, 5.566], [8.799, 2.141, 8.878], [8.449, 8.642, 9.199], [3.622, 2.554, 5.773], [0.991, 5.605, 10.248], [4.523, 1.343, 11.644], [5.943, 8.286, 10.83], [6.201, 0.14, 6.099], [4.479, 6.776, 8.765], [1.043, 6.34, 15.978], [0.462, 1.573, 10.156], [4.22, 1.172, 8.418], [3.042, 1.163, 9.53], [7.399, 4.626, 5.162], [4.439, 8.884, 5.224], [8.222, 4.952, 7.609], [5.248, 6.187, 5.127], [5.617, 1.283, 9.191], [1.017, 6.368, 7.603], [5.783, 4.693, 5.545], [9.318, 7.638, 8.231], [9.958, 6.782, 15.833], [1.584, 5.759, 11.787], [0.622, 9.035, 11.953], [3.025, 0.856, 11.117], [9.758, 0.726, 12.319], [8.778, 4.847, 6.062], [6.126, 9.893, 11.0], [7.301, 9.563, 6.601], [8.658, 9.953, 5.822], [0.306, 2.856, 13.219], [1.618, 8.078, 9.558], [10.303, 7.266, 6.987], [7.159, 1.847, 11.138], [10.142, 0.188, 7.918], [4.367, 7.405, 7.292], [8.136, 2.812, 10.198], [7.586, 9.566, 8.204], [0.325, 8.695, 6.333], [10.347, 1.604, 8.685], [0.586, 2.57, 6.058], [9.338, 3.168, 11.244], [6.732, 8.081, 6.199], [9.245, 9.49, 10.315], [4.678, 8.003, 9.827], [8.715, 9.36, 21.936], [5.215, 6.637, 22.135], [1.716, 8.112, 23.521], [7.351, 3.663, 16.378], [3.457, 1.716, 23.945], [10.462, 0.275, 22.415], [5.208, 4.108, 21.938], [10.462, 5.524, 22.422], [1.133, 4.844, 15.259], [5.217, 8.111, 23.526], [3.084, 5.168, 20.174], [4.596, 3.16, 17.806], [6.963, 0.273, 22.422], [3.502, 10.421, 20.254], [6.961, 1.713, 23.95], [7.155, 0.876, 16.427], [10.465, 9.407, 23.888], [1.713, 6.637, 22.133], [6.813, 6.342, 16.196], [8.61, 4.147, 19.781], [1.712, 1.388, 22.129], [8.779, 4.647, 14.325], [8.709, 2.86, 23.526], [1.74, 9.437, 19.844], [3.747, 2.592, 20.146], [5.568, 8.325, 18.189], [7.248, 1.311, 18.312], [2.05, 7.426, 15.365], [1.71, 2.859, 23.522], [6.968, 9.407, 23.898], [4.603, 4.543, 14.976], [5.301, 5.52, 18.323], [3.465, 6.967, 23.945], [7.106, 0.107, 20.18], [6.928, 5.362, 20.338], [5.118, 4.041, 19.734], [8.5, 5.392, 16.231], [5.577, 4.461, 16.609], [10.462, 1.712, 23.946], [3.463, 5.524, 22.42], [8.714, 6.638, 22.134], [3.478, 1.457, 18.195], [0.03, 1.209, 18.15], [8.712, 1.39, 22.133], [1.472, 6.409, 19.44], [0.186, 7.994, 19.801], [3.467, 9.41, 23.896], [10.466, 6.965, 23.949], [10.484, 0.1, 20.261], [8.822, 9.088, 19.777], [5.22, 9.358, 21.94], [5.213, 1.386, 22.136], [7.009, 8.094, 20.303], [8.716, 8.111, 23.523], [6.962, 5.523, 22.423], [0.011, 5.098, 20.283], [2.834, 7.835, 19.532], [3.462, 0.274, 22.419], [6.953, 4.156, 23.9], [1.719, 9.358, 21.935], [1.736, 10.435, 18.096], [5.209, 2.861, 23.524], [6.795, 2.983, 19.498], [8.853, 10.462, 18.261], [5.388, 9.477, 19.757], [8.704, 4.11, 21.942], [6.967, 6.963, 23.95], [1.71, 4.108, 21.939], [6.842, 6.862, 18.731], [10.455, 4.155, 23.896], [3.458, 4.158, 23.896], [5.845, 7.486, 12.193], [2.896, 2.876, 14.25], [8.193, 6.35, 12.26], [4.05, 6.654, 13.856], [8.402, 2.002, 14.556], [1.666, 9.987, 15.459], [2.14, 3.47, 20.211], [1.336, 6.055, 17.561], [3.216, 1.269, 16.281], [8.479, 5.349, 18.247], [10.377, 1.135, 16.218], [9.111, 2.545, 18.697], [1.529, 2.538, 18.776], [5.29, 0.572, 18.462], [0.036, 4.552, 13.822], [2.995, 9.732, 11.285], [8.434, 7.937, 18.168], [7.916, 9.03, 15.998]]}, "structure_after_r2SCAN": {"cell_angstrom": [10.5, 10.5, 29.0], "elements": "O Si O O Si O O O Si O O O Si Si O O Si O O Si Si Si O O O O O O O Si Si O O Si O Si Si O Si O O O O O O O Si O O Si O Si O Si O Si O O O Si O O O Si O O Si Si O O O O O O Hf O O Hf O Hf O Hf O O Hf O O O O O O Hf O O Hf Hf O O Hf O Hf O O O O O O Hf Hf Hf O Hf O Hf Hf O Hf O O O O Hf O O O Hf Hf O O Hf O O O Hf O O Hf O O O Hf O O O Ba Ba Ba Ba Ba Ga O O O O O O O Ga O O Ba", "tags": "11101001111001111000000001101101110011010000100011111010011010010000101122212222121121212211212111112211211111222112112211221221122212111222122111111111111111111", "positions_angstrom": [[0.199, 5.839, 12.608], [9.626, 9.534, 11.897], [5.892, 6.042, 8.988], [5.727, 4.44, 7.137], [1.942, 8.494, 11.111], [9.86, 3.636, 5.738], [4.069, 10.345, 7.476], [7.374, 7.774, 10.092], [0.14, 1.926, 11.739], [7.15, 4.004, 9.651], [2.427, 7.127, 11.84], [3.89, 1.062, 5.134], [5.192, 7.603, 5.922], [5.871, 0.916, 10.761], [2.57, 4.629, 12.403], [3.188, 5.888, 9.012], [1.67, 6.464, 9.077], [2.062, 2.992, 5.486], [9.553, 6.292, 5.896], [6.739, 4.906, 8.295], [4.602, 10.347, 5.931], [10.162, 10.208, 6.364], [0.714, 2.523, 7.674], [4.682, 3.587, 5.05], [3.867, 2.398, 7.392], [8.711, 8.746, 12.92], [1.874, 1.408, 12.014], [0.279, 1.008, 5.566], [8.794, 2.134, 8.857], [8.437, 8.621, 9.193], [3.622, 2.554, 5.773], [0.999, 5.563, 10.228], [4.529, 1.294, 11.635], [5.95, 8.256, 10.843], [6.201, 0.14, 6.099], [4.479, 6.776, 8.765], [0.984, 6.056, 15.916], [0.471, 1.544, 10.138], [4.22, 1.172, 8.418], [3.049, 1.125, 9.53], [7.399, 4.626, 5.162], [4.439, 8.884, 5.224], [8.222, 4.952, 7.609], [5.248, 6.187, 5.127], [5.624, 1.247, 9.18], [1.017, 6.368, 7.603], [5.783, 4.693, 5.545], [9.318, 7.638, 8.231], [9.914, 6.534, 15.739], [1.584, 5.676, 11.78], [0.664, 8.975, 11.959], [3.039, 0.786, 11.111], [9.738, 0.623, 12.259], [8.778, 4.847, 6.062], [6.156, 9.863, 11.03], [7.301, 9.563, 6.601], [8.658, 9.953, 5.822], [0.271, 2.721, 13.188], [1.649, 8.038, 9.567], [10.303, 7.266, 6.987], [7.15, 1.828, 11.117], [10.142, 0.188, 7.918], [4.367, 7.405, 7.292], [8.134, 2.791, 10.186], [7.586, 9.566, 8.204], [0.325, 8.695, 6.333], [10.347, 1.604, 8.685], [0.586, 2.57, 6.058], [9.342, 3.114, 11.223], [6.732, 8.081, 6.199], [9.286, 9.424, 10.291], [4.688, 7.999, 9.826], [8.542, 8.862, 21.768], [5.042, 6.14, 21.967], [1.543, 7.614, 23.353], [7.349, 3.374, 16.2], [3.284, 1.218, 23.776], [10.289, -0.223, 22.246], [5.035, 3.61, 21.77], [10.289, 5.026, 22.253], [1.073, 4.583, 15.172], [5.044, 7.613, 23.357], [2.941, 4.709, 20.026], [4.514, 2.712, 17.58], [6.79, -0.224, 22.254], [3.326, 9.983, 20.105], [6.788, 1.215, 23.782], [6.993, 0.559, 16.277], [10.292, 8.909, 23.72], [1.54, 6.139, 21.965], [6.698, 6.017, 16.067], [8.45, 3.704, 19.617], [1.539, 0.89, 21.961], [8.698, 4.485, 14.186], [8.536, 2.362, 23.358], [1.585, 9.006, 19.671], [3.583, 2.15, 19.913], [5.37, 7.875, 18.03], [7.065, 0.869, 18.188], [2.029, 7.119, 15.334], [1.536, 2.362, 23.354], [6.795, 8.909, 23.73], [4.609, 4.238, 14.796], [5.154, 5.081, 18.138], [3.292, 6.47, 23.776], [6.921, -0.359, 20.021], [6.75, 4.9, 20.166], [4.961, 3.608, 19.547], [8.415, 5.148, 16.121], [5.532, 4.05, 16.445], [10.289, 1.215, 23.778], [3.29, 5.026, 22.252], [8.541, 6.14, 21.966], [3.333, 1.035, 17.991], [-0.135, 0.756, 18.0], [8.539, 0.893, 21.964], [1.328, 5.988, 19.363], [0.024, 7.555, 19.656], [3.294, 8.912, 23.728], [10.293, 6.467, 23.781], [10.318, -0.346, 20.074], [8.654, 8.636, 19.615], [5.047, 8.86, 21.772], [5.04, 0.889, 21.968], [6.835, 7.639, 20.139], [8.543, 7.613, 23.354], [6.789, 5.025, 22.255], [-0.14, 4.62, 20.123], [2.695, 7.408, 19.427], [3.289, -0.224, 22.251], [6.78, 3.658, 23.731], [1.546, 8.861, 21.767], [1.591, 10.014, 17.918], [5.036, 2.364, 23.356], [6.638, 2.543, 19.328], [8.668, 10.025, 18.108], [5.188, 9.014, 19.594], [8.531, 3.612, 21.773], [6.794, 6.466, 23.782], [1.537, 3.611, 21.771], [6.671, 6.443, 18.565], [10.282, 3.658, 23.727], [3.285, 3.661, 23.728], [5.849, 7.42, 12.185], [2.778, 2.665, 14.253], [8.155, 6.183, 12.185], [4.092, 6.454, 13.887], [8.326, 1.755, 14.461], [1.53, 9.624, 15.216], [1.971, 3.023, 20.025], [1.22, 5.687, 17.48], [3.074, 0.86, 16.077], [8.338, 4.946, 18.119], [10.167, 0.627, 16.065], [8.958, 2.098, 18.553], [1.36, 2.111, 18.572], [5.106, 0.106, 18.294], [-0.037, 4.418, 13.733], [3.04, 9.662, 11.283], [8.275, 7.508, 17.992], [7.956, 8.768, 15.841]]}, "run_times": ["melt and quench of 2 cells with the learned potential PET-MAD, 64 runs (161 atoms): 2,061 to 5,702 s each on 4 vCPUs (AMD EPYC, Intel Xeon).", "r²SCAN relaxation, 128 runs (161 atoms): 118 to 1,322 s each on 16 vCPUs (AMD EPYC, Intel Xeon).", "HSE06 single point, 4 runs (161 atoms): 533 to 965 s each on 16 vCPUs (AMD EPYC, Intel Xeon)."]}